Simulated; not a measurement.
{"formula": "La3Ag3Zn8", "space_group": "Immm", "property": "Bader charges", "method": {"name": "r²SCAN, with Bader's analysis of the density", "program": "our DFT code", "known_error": "In our tests on over 100 crystals, our DFT code's and VASP's mean charges of an element differed by 0.01 e in the median, and by about 0.3 e at most, in perchlorates, where our DFT code's match a calculation with all the electrons."}, "notes": ["Sites are numbered by element in the order of the structure's list, and are given only where an element's atoms differ by 0.05 e or more.", "A Bader charge is not an oxidation state: in a salt it's usually smaller, and in an alloy it also counts how the atoms share the space.", "Our own script averages the atoms' charges, and gives any maximum of the density on a bond between two like atoms of a non-metal or metalloid to those atoms.", "Electrons between the atoms, as in an electride, count as an atom's unless the density has a maximum there."], "values": {"mean_charges_e": {"La": 1.4, "Ag": -0.47, "Zn": -0.35}, "charges_of_unlike_sites_e": {"Zn1": -0.31, "Zn2": -0.39}, "mean_basin_volumes_Å3": {"La": 22.8, "Ag": 21.4, "Zn": 18.2}}, "structure": {"cell": {"a": 4.538, "b": 8.969, "c": 13.684}, "sites": [["La", "2a", 0, 0, 0], ["La", "4i", 0, 0, 0.2995], ["Ag", "2d", 0.5, 0, 0.5], ["Ag", "4h", 0, 0.2089, 0.5], ["Zn", "8l", 0, 0.2802, 0.1362], ["Zn", "8l", 0, 0.359, 0.3329]], "relaxed_in": "r²SCAN", "starting_structure": "a calculated one from the Open Quantum Materials Database"}, "ground_state": {"method": "r²SCAN", "program": "our DFT code", "energy_above_hull_meV_per_atom": 10, "magnetic_order": "none"}, "run_times": {"this_property": ["Our DFT code, r²SCAN single point with Bader charges (14 atoms, 324 k-points): 22 s on 16 vCPUs (AMD EPYC)."]}}